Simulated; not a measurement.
{"formula": "Ba(BF4)F", "space_group": "Pmn2_1", "property": "Seebeck coefficient against doping and temperature", "of": {"carriers": "holes"}, "method": {"name": "Boltzmann equation at a constant relaxation time, on HSE06's bands with spin–orbit coupling, as our own script fitted them to its levels and r²SCAN's", "program": "Our DFT code and BoltzTraP2 26.3.1", "known_error": "In our only tests with gaps over 1 eV in r²SCAN, on three oxides and TiCoSb, whose gaps reach 2.2 eV, it fell short of all 14 measured coefficients, typically by a third. Our checks add no k-points between the lines that a note describes, so a value can occasionally be off by several times what they show, above all where many bands cross near an edge, as in a supercell."}, "notes": ["Each mass is that of one parabolic band with as many holes and the same conductivity or Seebeck coefficient.", "While one sign of carrier conducts, the coefficient depends on how the relaxation time changes with energy, and not on its length. The second set of values has scattering in proportion to the density of states, which in doped crystals missed measurements by more, nearly always falling short, and sometimes had the wrong sign.", "Doping only moves the Fermi level in the static crystal's bands, which is crude at 10²¹ per cm³. Phonon drag and polarons are left out, and whether the crystal can be so doped or so heated isn't calculated.", "The remaining notes are on the crystal's structure and ground state.", "The gap of a halide in r²SCAN is typically 25 to 35% too narrow, by our tests."], "caution": "Some of these results are doubtful; see the notes after them.", "values": {"net_doping_per_cm3": [1e+18, 1e+19, 1e+20, 1e+21], "seebeck_coefficient_microvolt_per_K": {"300 K": [847, 649, 450, 249], "600 K": [866, 668, 469, 268], "900 K": [885, 687, 488, 288]}, "seebeck_coefficient_with_scattering_by_density_of_states_microvolt_per_K": {"300 K": [853, 654, 456, 256], "600 K": [880, 681, 483, 282], "900 K": [899, 701, 502, 303]}, "seebeck_coefficient_by_axis_microvolt_per_K": {"a": {"300 K": [842, 644, 445, 243], "600 K": [862, 664, 465, 264], "900 K": [888, 690, 491, 292]}, "b": {"300 K": [808, 610, 412, 214], "600 K": [868, 669, 471, 273], "900 K": [926, 728, 529, 333]}, "c": {"300 K": [854, 656, 457, 256], "600 K": [869, 671, 472, 271], "900 K": [881, 683, 484, 283]}}, "conductivity_over_relaxation_time_1e18_per_ohm_m_s": {"300 K": [0.0014, 0.014, 0.14, 1.4], "600 K": [0.00098, 0.0098, 0.098, 0.95], "900 K": [0.00074, 0.0074, 0.073, 0.71]}, "conductivity_over_relaxation_time_by_axis_1e18_per_ohm_m_s": {"a": {"300 K": [0.002, 0.02, 0.2, 2.0], "600 K": [0.0013, 0.013, 0.13, 1.3], "900 K": [0.001, 0.01, 0.1, 0.97]}, "b": {"300 K": [0.00011, 0.0011, 0.011, 0.1], "600 K": [6.7e-05, 0.00067, 0.0067, 0.064], "900 K": [5.5e-05, 0.00055, 0.0055, 0.054]}, "c": {"300 K": [0.0021, 0.021, 0.21, 2.1], "600 K": [0.0015, 0.015, 0.15, 1.5], "900 K": [0.0011, 0.011, 0.11, 1.1]}}, "fermi_level_below_the_valence_band_top_eV": {"300 K": [-0.21, -0.15, -0.09, -0.03], "600 K": [-0.45, -0.34, -0.22, -0.09], "900 K": [-0.71, -0.53, -0.35, -0.17]}, "conductivity_mass_in_electron_masses": {"300 K": [20, 20, 20, 20], "600 K": [29, 29, 29, 30], "900 K": [38, 38, 38, 40]}, "seebeck_mass_in_electron_masses": {"300 K": [15, 15, 15, 14], "600 K": [8.9, 8.9, 8.9, 8.5], "900 K": [6.9, 6.9, 6.9, 6.7]}, "highest_power_factor_over_relaxation_time_1e10_W_per_m_K2_s": {"300 K": 8.5, "600 K": 6.8, "900 K": 5.9}, "doping_at_that_power_factor_per_cm3": {"300 K": 1e+21, "600 K": 1e+21, "900 K": 1e+21}, "seebeck_coefficient_at_that_power_factor_microvolt_per_K": {"300 K": 249, "600 K": 268, "900 K": 288}, "gap_of_these_bands_eV": 9.99}, "structure": {"cell": {"a": 4.984, "b": 8.501, "c": 4.483}, "sites": [["Ba", "2a", 0, 0.1609, 0], ["B", "2a", 0, 0.6393, 0.095], ["F", "2a", 0, 0.4857, -0.0013], ["F", "2a", 0, 0.6511, 0.4054], ["F", "2a", 0, 0.9826, 0.4974], ["F", "4b", 0.2286, 0.7204, 0.9887]], "relaxed_in": "r²SCAN", "starting_structure": "a calculated one, made by putting other elements into a structure from the Materials Project or the Crystallography Open Database and relaxing it with the learned potential PET-OMat"}, "ground_state": {"method": "r²SCAN", "program": "our DFT code", "energy_above_hull_meV_per_atom": 0, "magnetic_order": "none"}, "notes_on_the_results": {"notes": ["The holes are so heavy that they may hop rather than move in bands, which the calculation assumes.", "The bands are r²SCAN's, corrected by a fit to HSE06's own levels at 44 k-points. Near the edges the fit misses a point that is left out of it by about 2 meV, on average.", "The bands have a gap of 9.99 eV, against a gap of 8.69 eV in r²SCAN with spin–orbit coupling.", "Within 0.3 eV of their top, the valence bands have maxima at the zone-boundary point k = (0.5, 0, 0.5) (one valley, shared by 2 bands), at Γ (one valley, 0.03 eV lower), at a point near k = (0, 0.5, 0.29) (2 valleys, 0.19 eV lower) and at the zone-boundary point k = (0, 0.5, 0.5) (one valley, 0.27 eV lower). Here k is in the reciprocal axes of the conventional cell. Valleys with a barrier of under 15 meV between them count as one. Where two bands cross, the interpolation can make the crossing look like a valley.", "The sums count the calculated bands' states within 1.2 eV of the band edges, with BoltzTraP2's limit on the Fermi function's argument (fd._FD_XMAX) set to 60. For the second set, our script finds the mean squared velocity at each energy in bins of 0.005 meV, on up to eight randomly shifted k-meshes.", "BoltzTraP2 interpolated the bands from 324 k-points that symmetry leaves distinct, and misses further points near the edges by about 1 meV. The crystal's lattice planes lie up to 8.5 Å apart, so each k-point near a band edge was put on a line of 12 across the zone, at right angles to those planes. As a check, the sums were repeated with lines of half as many, and with a Fourier series that is smoother from one line to the next, each time with other random shifts. That changes the given tables of Seebeck coefficients and conductivities by 1% or less, with a coefficient's size taken as at least 86 μV/K and at most 500.", "The values without an axis are for grains of all orientations side by side. It can conduct under 5% as well along b as it does at best, so the coefficient there is of little use.", "The highest power factor is sought among the dopings of 10¹⁷ to 10²¹ per cm³ that give the coefficient the carriers' own sign, and leave the Fermi level within 0.5 eV of the gap. At 300, 600 and 900 K it is still rising at one of those limits.", "The remaining notes are on the crystal's structure and ground state.", "An estimate puts this formula's other structure higher. It rests on a stored DFT result in VASP's r²SCAN, shifted by a fit to the scale of our DFT code's r²SCAN. Only the shift depends on a structure that a learned potential relaxed."]}, "run_times": {"this_property": ["Our DFT code, r²SCAN+SOC single point with band energies, 5 runs (14 atoms, 48 k-points): from 9 s (bands at 10 k-points) to 33 s (bands at 69 k-points) on 16 vCPUs (AMD EPYC), summing to 86 s.", "Gaussian-process model of a hybrid's correction to the bands, 3 runs: 1 to 2 s each on 4 vCPUs (AMD EPYC), summing to 5 s.", "Our DFT code, HSE06+SOC single point with band energies, 2 runs (14 atoms, 24 k-points, light settings): 95 s (bands at 15 k-points) and 1.7 min (bands at 19 k-points) on 16 vCPUs (AMD EPYC).", "Our DFT code, r²SCAN+SOC single point with band energies, 2 runs (14 atoms, 48 k-points, bands at 115 k-points): 97 to 98 s each on 16 vCPUs (Intel Xeon).", "BoltzTraP2, band interpolation and Boltzmann transport, 3 runs (14 atoms, 32 bands): from 55 s to 89 s (both of those: 324 irreducible k-points) on 4 vCPUs (AMD EPYC), summing to 3.5 min.", "BoltzTraP2, band interpolation and search for valleys (14 atoms, 32 bands, 100 irreducible k-points): 3 s on 4 vCPUs (AMD EPYC).", "Together these used 2.4 vCPU-hours."]}}